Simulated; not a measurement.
{"material": "amorphous Ca₀.₅P₀.₅O₁.₅N₀.₁₇ on Ge", "family": "amorphous insulators on silicon, germanium and other cubic channels", "design": {"channel": "Ge", "host": "Ca", "guest": "P", "share": 0.5, "nitrogen": 0.1}, "what": "one cell of amorphous Ca₀.₅P₀.₅O₁.₅N₀.₁₇", "formula": "Ca21N7O63P21", "method": "Quenched from the melt with the learned potential PET-MAD, which also gave the vibrations, and relaxed with its cell in r²SCAN (our DFT code). The gap with vibrations is from one snapshot, so its difference from the gap at rest is noisy. A gap is at Γ. It passes over one filled level for every 20 anions, and up to as many empty ones that are spread over fewer than ten atoms. The optical permittivity is from r²SCAN in VASP.", "check_against_measurements": {"summary": "This method failed its check, against internal photoemission from one group on 12 channels and photoemission from seven groups on silicon. Between channels, a change in the insulator's conduction edge over the channel's valence edge was 0.68 eV off (root mean square), where 0.5 was allowed and predicting no change gives 0.70. A change of insulator was 0.69 eV off for electrons, against 0.64, and 0.87 for holes, against 0.92. Without silica, both were about twice as far off as predicting no change. Against internal photoemission, the conduction edges of insulators other than silica lay 0.5 eV too low on silicon, on average, and 0.5 eV too high on germanium. Barriers for holes were 0.7 eV too high on average, and Al₂O₃'s and HfO₂'s on silicon 0.9 to 2.3 eV too high. Nine of the alloy channels weren't compared, SiGe among them. The channel's gap, which the barrier for electrons subtracts, is unchecked, as are the density, the permittivity and the bonds.", "properties": {}}, "caveats": ["By our own rule, a cell is partly crystallised if its cations' strongest Bragg peak is over half a perfect crystal's. Glassy ones have 0.15 to 0.4 of it, and some lie between.", "The hybrid's gaps of these glasses can miss those of real films by about 2 eV either way. Silica's is 9.9 eV against a measured 8.9 (Afanas'ev and Stesmans, 2000)."], "quench_ps": 14.1, "partly_crystallised": false, "density_g_cm3": 2.659, "optical_permittivity_zz": 2.548, "gap_ev": {"r2scan": 4.706, "hse06": 5.682, "dielectric_dependent_pbe0": 7.719, "dielectric_dependent_pbe0_with_vibrations": 6.937}, "cations": {"Ca": {"anions_around": 5.952, "median_bond_angstrom": 2.395}, "P": {"anions_around": 4.0, "median_bond_angstrom": 1.538}}, "largest_force_left_ev_angstrom": 0.039, "structure_from_learned_potential": {"lattice_angstrom": [[11.892, 0.0, 0.0], [0.0, 11.892, 0.0], [0.0, 0.0, 11.892]], "sites_fractional": [["N", 0.6861, 0.6367, 0.9946], ["O", 0.8647, 0.7131, 0.2782], ["P", 0.602, 0.7317, 0.9488], ["P", 0.633, 0.9727, 0.9583], ["Ca", 0.6379, 0.2689, 0.5647], ["O", 0.9588, 0.0865, 0.8301], ["O", 0.1719, 0.4634, 0.4665], ["Ca", 0.7743, 0.1564, 0.8262], ["Ca", 0.2649, 0.8343, 0.5853], ["O", 0.886, 0.8857, 0.5062], ["Ca", 0.8056, 0.7871, 0.7896], ["O", 0.0479, 0.6158, 0.2675], ["O", 0.1063, 0.5796, 0.6398], ["Ca", 0.3976, 0.6082, 0.7523], ["Ca", 0.2988, 0.1285, 0.822], ["Ca", 0.3127, 0.336, 0.532], ["P", 0.2014, 0.553, 0.5601], ["O", 0.1176, 0.5195, 0.0308], ["Ca", 0.2308, 0.6331, 0.3061], ["O", 0.5326, 0.0873, 0.552], ["O", 0.7248, 0.9699, 0.8666], ["O", 0.2448, 0.6589, 0.4965], ["P", 0.5618, 0.437, 0.4016], ["P", 0.2503, 0.0163, 0.0505], ["O", 0.2214, 0.6853, 0.9649], ["O", 0.7002, 0.4341, 0.9093], ["O", 0.8058, 0.1933, 0.6376], ["Ca", 0.9748, 0.6731, 0.0614], ["O", 0.7432, 0.0178, 0.3307], ["O", 0.9533, 0.2815, 0.7563], ["O", 0.0068, 0.7278, 0.4403], ["O", 0.0629, 0.8329, 0.6142], ["O", 0.6785, 0.6794, 0.484], ["O", 0.5601, 0.4396, 0.276], ["P", 0.6106, 0.3878, 0.8176], ["P", 0.4068, 0.4035, 0.9272], ["P", 0.7726, 0.1418, 0.3288], ["O", 0.0241, 0.8405, 0.1245], ["O", 0.2169, 0.9754, 0.9295], ["O", 0.3421, 0.1353, 0.4793], ["O", 0.4843, 0.3456, 0.4526], ["Ca", 0.3504, 0.8283, 0.9175], ["O", 0.8677, 0.5259, 0.9903], ["O", 0.014, 0.9722, 0.2937], ["N", 0.3302, 0.9188, 0.1042], ["O", 0.8084, 0.2247, 0.0039], ["P", 0.9136, 0.2648, 0.6261], ["P", 0.3149, 0.8965, 0.2349], ["O", 0.3014, 0.499, 0.6259], ["O", 0.2863, 0.7608, 0.7523], ["P", 0.9599, 0.7896, 0.5512], ["O", 0.5641, 0.8901, 0.3174], ["O", 0.1379, 0.172, 0.7519], ["O", 0.3596, 0.0047, 0.6535], ["O", 0.1735, 0.1549, 0.3587], ["Ca", 0.7892, 0.5406, 0.589], ["Ca", 0.9958, 0.3798, 0.3975], ["N", 0.6618, 0.0691, 0.0503], ["Ca", 0.0266, 0.1623, 0.2175], ["O", 0.9622, 0.7806, 0.8943], ["N", 0.4942, 0.4536, 0.8364], ["P", 0.4134, 0.1032, 0.5952], ["O", 0.8911, 0.1686, 0.3672], ["O", 0.358, 0.2924, 0.8911], ["O", 0.7612, 0.1861, 0.201], ["O", 0.5685, 0.6889, 0.264], ["O", 0.1853, 0.8548, 0.2577], ["O", 0.8894, 0.3799, 0.5788], ["O", 0.6118, 0.7611, 0.8263], ["O", 0.6782, 0.2037, 0.3886], ["Ca", 0.0041, 0.0387, 0.476], ["P", 0.5559, 0.6581, 0.509], ["Ca", 0.7503, 0.8312, 0.3634], ["P", 0.0828, 0.9234, 0.1999], ["O", 0.3027, 0.5717, 0.1302], ["O", 0.8822, 0.0479, 0.0931], ["Ca", 0.9789, 0.3771, 0.0464], ["P", 0.0349, 0.1911, 0.8229], ["O", 0.6334, 0.8495, 0.0168], ["Ca", 0.5385, 0.0677, 0.3609], ["O", 0.6589, 0.4067, 0.7015], ["Ca", 0.1031, 0.7094, 0.7816], ["O", 0.0575, 0.2426, 0.9363], ["O", 0.5134, 0.9985, 0.9177], ["O", 0.0072, 0.2093, 0.5608], ["Ca", 0.4966, 0.1895, 0.0055], ["P", 0.7636, 0.5535, 0.9206], ["O", 0.8895, 0.7116, 0.6245], ["Ca", 0.0016, 0.9514, 0.9618], ["O", 0.3141, 0.1258, 0.035], ["N", 0.339, 0.0072, 0.312], ["O", 0.9029, 0.5485, 0.4115], ["O", 0.4614, 0.3896, 0.0426], ["O", 0.5028, 0.5542, 0.4437], ["O", 0.5284, 0.6508, 0.63], ["O", 0.0075, 0.3385, 0.2198], ["P", 0.5, 0.78, 0.317], ["O", 0.6738, 0.4329, 0.4625], ["O", 0.7892, 0.5936, 0.8023], ["O", 0.3095, 0.4985, 0.929], ["P", 0.7824, 0.1261, 0.0813], ["P", 0.2532, 0.0647, 0.3997], ["Ca", 0.5183, 0.5569, 0.1316], ["O", 0.4823, 0.7011, 0.9849], ["O", 0.6049, 0.2617, 0.8469], ["O", 0.1933, 0.9816, 0.4756], ["P", 0.9499, 0.646, 0.3447], ["O", 0.4842, 0.7565, 0.4531], ["N", 0.1356, 0.0246, 0.1246], ["N", 0.374, 0.7837, 0.2752], ["O", 0.3998, 0.2117, 0.6615], ["P", 0.2339, 0.5714, 0.0218]]}, "structure_after_r2scan": {"lattice_angstrom": [[11.273, -0.3, -0.019], [-0.3, 12.199, -0.13], [-0.019, -0.13, 11.808]], "sites_fractional": [["N", 0.6864, 0.6379, 0.9962], ["O", 0.869, 0.7061, 0.2708], ["P", 0.5973, 0.7279, 0.9567], ["P", 0.6303, 0.9652, 0.947], ["Ca", 0.6479, 0.2764, 0.5541], ["O", 0.9657, 0.094, 0.8194], ["O", 0.1714, 0.4598, 0.4645], ["Ca", 0.771, 0.1511, 0.8084], ["Ca", 0.2707, 0.8301, 0.588], ["O", 0.894, 0.8923, 0.5087], ["Ca", 0.7956, 0.7836, 0.7868], ["O", 0.0627, 0.6203, 0.2722], ["O", 0.0835, 0.5653, 0.6353], ["Ca", 0.4167, 0.6095, 0.746], ["Ca", 0.3157, 0.1212, 0.8315], ["Ca", 0.2804, 0.3174, 0.5634], ["P", 0.1936, 0.5444, 0.5666], ["O", 0.1144, 0.5066, 0.0366], ["Ca", 0.2507, 0.5986, 0.3229], ["O", 0.5499, 0.0921, 0.557], ["O", 0.7263, 0.9675, 0.8535], ["O", 0.2472, 0.65, 0.5121], ["P", 0.5421, 0.434, 0.4036], ["P", 0.2585, 0.0096, 0.0576], ["O", 0.2124, 0.6783, 0.9803], ["O", 0.702, 0.4368, 0.9137], ["O", 0.8252, 0.1807, 0.6183], ["Ca", 0.9946, 0.6791, 0.0626], ["O", 0.7421, 0.0319, 0.322], ["O", 0.9634, 0.2866, 0.7497], ["O", 0.0072, 0.7347, 0.4408], ["O", 0.0692, 0.8262, 0.624], ["O", 0.6894, 0.6802, 0.4534], ["O", 0.5357, 0.4282, 0.2767], ["P", 0.6121, 0.3813, 0.8189], ["P", 0.4023, 0.4049, 0.926], ["P", 0.7697, 0.1545, 0.3163], ["O", 0.9952, 0.8545, 0.1199], ["O", 0.2232, 0.9721, 0.9334], ["O", 0.3492, 0.1315, 0.4882], ["O", 0.4618, 0.3492, 0.4645], ["Ca", 0.3493, 0.8216, 0.9211], ["O", 0.8772, 0.537, 0.988], ["O", 0.9911, 0.9851, 0.2895], ["N", 0.3279, 0.9107, 0.1144], ["O", 0.8076, 0.2264, 0.9897], ["P", 0.9265, 0.2711, 0.6174], ["P", 0.3006, 0.8938, 0.2453], ["O", 0.2882, 0.491, 0.6407], ["O", 0.2914, 0.7489, 0.753], ["P", 0.9603, 0.7947, 0.5524], ["O", 0.5654, 0.8869, 0.3328], ["O", 0.1567, 0.1846, 0.7466], ["O", 0.3687, 0.0029, 0.6581], ["O", 0.1726, 0.1511, 0.3693], ["Ca", 0.7912, 0.5428, 0.5883], ["Ca", 0.9868, 0.3853, 0.3865], ["N", 0.6568, 0.0667, 0.0365], ["Ca", 0.0436, 0.1739, 0.2117], ["O", 0.9625, 0.7825, 0.8885], ["N", 0.4912, 0.4449, 0.8267], ["P", 0.4249, 0.1026, 0.6028], ["O", 0.8929, 0.1894, 0.359], ["O", 0.343, 0.2934, 0.9042], ["O", 0.7573, 0.1918, 0.187], ["O", 0.5476, 0.6935, 0.264], ["O", 0.1609, 0.8638, 0.261], ["O", 0.8794, 0.3757, 0.5734], ["O", 0.5881, 0.7435, 0.8302], ["O", 0.669, 0.2124, 0.3729], ["Ca", 0.993, 0.0598, 0.474], ["P", 0.5678, 0.6526, 0.4978], ["Ca", 0.7696, 0.8448, 0.3434], ["P", 0.0641, 0.9333, 0.1981], ["O", 0.3092, 0.5656, 0.1352], ["O", 0.8891, 0.0619, 0.0824], ["Ca", 0.9661, 0.3751, 0.0378], ["P", 0.0469, 0.1994, 0.8173], ["O", 0.6477, 0.8484, 0.0089], ["Ca", 0.5362, 0.0614, 0.3645], ["O", 0.6718, 0.3919, 0.7053], ["Ca", 0.0957, 0.699, 0.7767], ["O", 0.0672, 0.2502, 0.9328], ["O", 0.5036, 0.9694, 0.906], ["O", 0.0348, 0.2387, 0.5509], ["Ca", 0.5085, 0.2156, 0.031], ["P", 0.7662, 0.5581, 0.9205], ["O", 0.8766, 0.7193, 0.6198], ["Ca", 0.9994, 0.9543, 0.9505], ["O", 0.3356, 0.1153, 0.0466], ["N", 0.3344, 0.0062, 0.3183], ["O", 0.9041, 0.5511, 0.4093], ["O", 0.4677, 0.4005, 0.0397], ["O", 0.4909, 0.5543, 0.436], ["O", 0.567, 0.6322, 0.6219], ["O", 0.0085, 0.3412, 0.2099], ["P", 0.4888, 0.7812, 0.3295], ["O", 0.6645, 0.4378, 0.4588], ["O", 0.7878, 0.5943, 0.8002], ["O", 0.311, 0.5028, 0.9289], ["P", 0.7833, 0.1304, 0.0677], ["P", 0.2505, 0.062, 0.4099], ["Ca", 0.5252, 0.5573, 0.1369], ["O", 0.4768, 0.7036, 0.0094], ["O", 0.6013, 0.2609, 0.8558], ["O", 0.182, 0.9831, 0.4855], ["P", 0.9552, 0.6475, 0.3438], ["O", 0.4834, 0.7489, 0.4652], ["N", 0.1357, 0.0265, 0.1253], ["N", 0.3517, 0.7883, 0.3011], ["O", 0.4131, 0.2069, 0.673], ["P", 0.2341, 0.5653, 0.028]]}, "run_times": ["r²SCAN and HSE06 on the channel's crystal in our DFT code (8 atoms): 44 s on 16 vCPUs (Intel Xeon).", "melt, quench and vibrations of the glass with PET-MAD, 6 runs (112 atoms): 1,315 to 1,462 s each on 4 vCPUs (Intel Xeon).", "r²SCAN relaxation of the glass in our DFT code, 6 runs (112 atoms): 296 to 621 s each on 16 vCPUs (AMD EPYC, Intel Xeon).", "levels of the glass in our DFT code, once with HSE06 and twice with dielectric-dependent PBE0, 6 runs (112 atoms): 212 to 486 s each on 16 vCPUs (AMD EPYC).", "melt and quench of the insulator on the channel with PET-MAD, 10 runs (242 atoms): 621 to 2,629 s each on 16 vCPUs (AMD EPYC, Intel Xeon).", "r²SCAN relaxation of the stack in our DFT code, 10 runs (242 atoms): 338 to 1,122 s each on 16 vCPUs (AMD EPYC, Intel Xeon)."]}